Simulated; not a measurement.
{"formula": "MgIn2S4", "space_group": "R-3m", "property": "effective masses", "method": {"name": "r²SCAN+rVV10 without spin–orbit coupling or phonons, as the bare bands' conductivity masses, averaged over each edge's carriers at 300 K", "program": "The DFT code and BoltzTraP2 26.3.1", "known_error": "We have no test on bands as narrow as its holes', whose masses depend strongly on the functional, and whose real carriers often hop as small polarons, while in our tests the electrons' masses of 12 semiconductors were 8% off HSE06's."}, "notes": ["A carrier's mass is the harmonic mean over directions.", "The distance to the next band is the least at one k-point, among the states within 0.1 eV of the edge.", "Spin–orbit coupling on its heavy atoms can change the masses markedly.", "Spin–orbit coupling splits a degenerate valence top, and can make the holes' density-of-states mass lighter.", "Values are capped at 50 mₑ. A heavier mass is only rough, and the interpolation's noise can make it far too light.", "The remaining notes are on the crystal's structure and ground state.", "The gap in r²SCAN+rVV10 is typically 20 to 30% too narrow, by our tests."], "values": {"electron_mass_mₑ": 0.21, "electron_masses_by_direction_mₑ": {"in the ab plane": 0.2, "along c": 0.24}, "electron_density_of_states_mass_mₑ": 0.21, "effective_density_of_conduction_states_at_300_K_per_cm3": 2.4e+18, "conduction_bottom_at": "Γ", "distance_to_the_next_conduction_band_eV": 0.84, "hole_mass_mₑ": 3.1, "hole_masses_by_direction_mₑ": {"in the ab plane": 2.0, "along c": "over 50"}, "hole_density_of_states_mass_mₑ": 8.4, "effective_density_of_valence_states_at_300_K_per_cm3": 6.1e+20, "valence_top_at": "Γ", "distance_to_the_next_valence_band_eV": 0.0}, "structure": {"cell": {"a": 3.895, "c": 37.838}, "sites": [["Mg", "3a", 0, 0, 0], ["In", "6c", 0, 0, 0.2363], ["S", "6c", 0, 0, 0.1266], ["S", "6c", 0, 0, 0.2992]], "relaxed_in": "r²SCAN+rVV10", "starting_structure": "a calculated one from the Alexandria database"}, "ground_state": {"method": "r²SCAN+rVV10", "program": "dft", "energy_above_hull_meV_per_atom": 38, "magnetic_order": "none"}, "notes_on_the_results": {"notes": ["Holes, whose edge lies at Γ: 2.05 mₑ in the ab plane and 230 along c, with a harmonic mean of 3.06. Their density-of-states mass, with all bands and valleys, is 8.39 mₑ. Two bands meet at the edge, to within 5 meV.", "The remaining notes are on the crystal's structure and ground state.", "The crystal lies 38 meV per atom above another structure of this formula, one from the Materials Project in space group Fd-3m."]}, "run_times": {"this_property": ["r²SCAN+rVV10 single point with band energies, 3 runs (7 atoms, 100 k-points): from 5 s (bands at 1 k-point) to 9 s (bands at 49 k-points) on 4 vCPUs (Intel Xeon), summing to 22 s.", "r²SCAN+rVV10 single point with band energies, 4 runs (7 atoms, 100 k-points): from 5 s (bands at 320 k-points) to 12 s (bands at 216 k-points) on 16 vCPUs, summing to 30 s.", "BoltzTraP2, band interpolation and Boltzmann transport (7 atoms, 3 bands, 550 irreducible k-points): 22 s on 4 vCPUs (AMD EPYC).", "Together these used 11 vCPU-minutes."]}}